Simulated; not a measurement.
{"formula": "CsSnI3", "space_group": "Pnma", "property": "an insulator's quasiparticle gap, as photoemission measures it", "method": {"name": "G₀W₀, starting from the crystal as relaxed in r²SCAN+rVV10", "program": "dft", "settings": {"start": "HSE06"}, "as_run": ["G₀W₀ from HSE06, by the DFT code, on the structure that r²SCAN+rVV10 relaxed in the DFT code, with the screening's full dependence on frequency and without spin–orbit coupling or phonons."], "by_quantity": ["band gap, least direct gap: G₀W₀ from HSE06"], "in_general": "One step of many-body perturbation theory corrects a starting functional's band edges for screened exchange and correlation. Excitons, phonons and spin–orbit coupling, which usually lower absorption edges, are left out. Started from r²SCAN it averaged 0.1 eV above 24 simple solids' measured gaps, and started from HSE06 0.3, scattering by 0.2. From r²SCAN, shallow filled d levels left gaps too narrow, by 1.4 eV in CuCl and 0.5 in ZnO, probably partly because our basis is incomplete. The DFT code calculates the quasiparticle levels. Our own scripts extrapolate them in plane waves and k-points, interpolate the corrections onto the crystal's denser bands, and for heavy atoms may estimate spin–orbit coupling from its effect in r²SCAN.", "caveats": ["Two forms have this group. This is the black perovskite, and the yellow form is calculated apart."]}, "notes": ["G₀W₀ from HSE06, by the DFT code, on the structure that r²SCAN+rVV10 relaxed in the DFT code, with the screening's full dependence on frequency and without spin–orbit coupling or phonons."], "structure": {"cell": {"a": 8.816, "b": 12.326, "c": 8.381}, "sites": [["Cs", "4c", 0.07, 0.25, 0.526], ["Sn", "4a", 0, 0, 0], ["I", "4c", 0.0018, 0.25, 0.0623], ["I", "8d", 0.1992, 0.5311, 0.3055]], "relaxed_in": "r²SCAN+rVV10", "starting_structure": "a calculated one from the Materials Project"}, "values": {"band_gap_by_G₀W₀_from_HSE06_in_eV": 1.62, "least_direct_gap_by_G₀W₀_from_HSE06_in_eV": 1.62, "excess_of_the_least_direct_gap_over_the_band_gap_by_G₀W₀_from_HSE06_in_eV": 0}, "notes_on_the_results": {"notes": ["Band gap by G₀W₀: 1.62 eV, direct, at Γ.", "In HSE06, G₀W₀'s two edge states lie 1.05 eV apart. With bare exact exchange in place of HSE06's exchange and correlation they would lie 4.7 eV apart, so screening takes back 3.1 eV. The quasiparticles' weights Z are 0.78 at the top and 0.78 at the bottom.", "Convergence: 16 k-points, with the screening and the empty bands cut off at 100 eV, give an unconverged 1.43 eV. Extrapolating the mesh, from 8 and 16 points, changes that by +0.03 eV. Extrapolating the basis, by runs with harder PAW files and cutoffs of up to 260 eV on a coarser mesh, from r²SCAN, and by a remainder that is fitted to higher cutoffs in small cells, changes it by +0.17 eV. The numerical error is about ±0.06 eV, mostly from the basis.", "Spin–orbit coupling narrows r²SCAN's gap by 0.32 eV."], "on_the_method": {"caveats": ["The numerical error is about ±0.06 eV, mostly from the basis."], "uncertainty_of_the_calculation": {"band gap": "0.06 eV"}}}, "run_times": {"this_calculation": ["G₀W₀@HSE06 quasiparticle energies with their ground state (20 atoms, 4 k-points, 2,216 bands, 100 eV screening cutoff): 3.1 min on 16 vCPUs (Intel Xeon).", "G₀W₀@HSE06 quasiparticle energies with their ground state, 2 runs (20 atoms, 2,216 bands, 100 eV screening cutoff): 89 s (8 k-points) and 3.3 min (16 k-points) on 60 vCPUs (AMD EPYC).", "G₀W₀@r²SCAN quasiparticle energies with their ground state (20 atoms, 1 k-point, 2,216 bands, 100 eV screening cutoff): 52 s on 4 vCPUs (Intel Xeon).", "G₀W₀@r²SCAN quasiparticle energies with their ground state, 2 runs (20 atoms, 1 k-point): 68 s (2,389 bands, 105 eV screening cutoff) and 3.5 min (4,547 bands, 165 eV screening cutoff) on 16 vCPUs.", "G₀W₀@r²SCAN quasiparticle energies with their ground state (20 atoms, 1 k-point, 8,834 bands, 260 eV screening cutoff): 2.7 min on 60 vCPUs (AMD EPYC).", "r²SCAN+rVV10 single point with band energies, 2 runs (20 atoms, 24 k-points, bands at 1 k-point): 22 to 44 s each on 4 vCPUs (Intel Xeon).", "r²SCAN single point (20 atoms, 18 k-points): 28 s on 4 vCPUs (Intel Xeon).", "r²SCAN single point (20 atoms, 54 k-points): 12 s on 16 vCPUs (AMD EPYC).", "r²SCAN single point with band energies, 5 runs (20 atoms, 24 k-points): from 10 s (bands at 10 k-points) to 22 s (bands at 52 k-points) on 16 vCPUs, summing to 65 s.", "r²SCAN+SOC single point with band energies (20 atoms, 24 k-points, with a search for the band edges over many further k-points): 43 s on 16 vCPUs (AMD EPYC).", "Together these used 10 vCPU-hours."]}}